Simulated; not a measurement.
{"formula": "BaCaMg2Ge2", "space_group": "P-3m1", "property": "electric field gradients and quadrupole couplings", "method": {"name": "r²SCAN", "program": "dft", "known_error": "In our tests on 74 crystals, 83 quadrupole couplings of various elements lay typically 10% from the measured ones, and within 25% four times in five, though small ones can be far off."}, "notes": ["The gradients are for atoms at rest. Vzz is the tensor's principal value of largest size. A coupling is the size of eQVzz/h, for the isotope's tabulated quadrupole moment Q (Stone, IAEA, INDC(NDS)-0833, 2021)."], "caution": "Some of these results are doubtful; see the notes after them.", "structure": {"cell": {"a": 4.724, "c": 8.215}, "sites": [["Ba", "1a", 0, 0, 0], ["Ca", "1b", 0, 0, 0.5], ["Mg", "2d", "1/3", "2/3", 0.3223], ["Ge", "2d", "1/3", "2/3", 0.7146]], "relaxed_in": "r²SCAN", "starting_structure": "a calculated one from the Alexandria database"}, "values": {"sites": {"Ba": {"Vzz_1e21_V_per_m2": -3.61, "asymmetry": 0.0, "isotope": "137Ba", "quadrupole_coupling_size_MHz": 20.6, "highest_NQR_line_MHz": 10.3}, "Ca": {"Vzz_1e21_V_per_m2": 0.25, "asymmetry": 0.0, "isotope": "43Ca", "quadrupole_coupling_size_MHz": 0.25, "highest_NQR_line_MHz": 0.054}, "Mg": {"Vzz_1e21_V_per_m2": 1.92, "asymmetry": 0.0, "Vzz_axis": "along c", "isotope": "25Mg", "quadrupole_coupling_size_MHz": 9.23, "highest_NQR_line_MHz": 2.77}, "Ge": {"Vzz_1e21_V_per_m2": 1.07, "asymmetry": 0.0, "isotope": "73Ge", "quadrupole_coupling_size_MHz": 5.08, "highest_NQR_line_MHz": 0.846}}}, "ground_state": {"method": "r²SCAN", "program": "dft", "energy_above_hull_meV_per_atom": 66, "magnetic_order": "none"}, "notes_on_the_results": {"notes": ["At Ba, Ca and Ge, a coarser mesh of k-points may change the gradient by up to a quarter, or by 0.04 × 10²¹ V/m² where it is small."]}, "run_times": {"this_property": ["r²SCAN single point with electric field gradients (6 atoms, 2,890 k-points): 11 s on 16 vCPUs (AMD EPYC).", "r²SCAN single point with electric field gradients (6 atoms, 1,536 k-points): 19 s on 4 vCPUs (AMD EPYC).", "Together these used 4.2 vCPU-minutes."]}}